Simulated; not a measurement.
{"formula": "Cs2SnI6", "space_group": "Fm-3m", "property": "the band gap in the modified Becke–Johnson potential, a semilocal stand-in for a hybrid", "method": {"name": "the mBJ potential, starting from the crystal as relaxed in r²SCAN+rVV10", "program": "VASP 6.6.1", "run_in": "mBJ", "in_general": "Tran and Blaha's potential (2009) is made for gaps. It is self-consistent on the ground state's structure and magnetic order, without spin–orbit coupling. In our tests against measured gaps, it erred by 0.2 eV without bias for 29 common s–p semiconductors, where r²SCAN was 0.55 too low. mBJ averaged 0.7 too low for wide-gap insulators, 0.4 for empty d shells and 1.3 for copper(I). Open d shells can be far off. VASP gives the potential and its levels, and our own scripts find the band edges.", "caveats": ["The authors of mBJ fitted its two parameters to the measured band gaps of 23 solids, and this crystal may have been among them."]}, "values": {"band_gap_in_mBJ_in_eV": 0.65, "excess_of_the_least_direct_gap_over_the_band_gap_in_mBJ_in_eV": 0}, "structure": {"cell": {"a": 11.613}, "sites": [["Cs", "8c", 0.25, 0.25, 0.25], ["Sn", "4a", 0, 0, 0], ["I", "24e", 0.2474, 0, 0]], "relaxed_in": "r²SCAN+rVV10", "starting_structure": "a measured one from the Crystallography Open Database"}, "notes_on_the_results": {"notes": ["Band gap in mBJ, by VASP, on the structure that r²SCAN+rVV10 gave: 0.65 eV, direct, at Γ.", "The potential's strength c, which follows from the cell's mean of |∇ρ|/ρ, is 1.26. Becke and Johnson's own potential has c = 1.", "Band gap in r²SCAN+rVV10 itself, by our DFT code in the ground state: 0.26 eV, direct, at Γ."]}, "run_times": {"this_calculation": ["VASP, mBJ ground state and band-edge search (9 atoms, 4×4×4 k-mesh): 82 s on 16 vCPUs (AMD EPYC)."]}}